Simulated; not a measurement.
{"formula": "YbCo2Si2", "space_group": "I4/mmm", "property": "relaxed structure and formation energy", "method": {"name": "r²SCAN", "program": "our DFT code", "known_error": "On alloys and other crystals with few anions or none in our tests, it missed measured formation enthalpies by 0.05 eV per atom and volumes by 1.5% on average."}, "notes": ["A learned potential took the relaxation's first steps, and DFT finished it. No distortion of lower symmetry was looked for, except any that an order of spins or orbitals brings, so the crystal may be unstable against one.", "The hull is built from a list of measured and predicted phases of these elements, in the same method. Most of those were relaxed by a learned potential and then loosely by DFT, which in a few left the potential's cell as it was.", "In our tests the cohesive energies of 22 transition metals missed by 0.4 eV per atom on average, and a compound carries its elements' errors in proportion.", "The states at the Fermi level are averaged over about 0.1 eV.", "The formation energy is relative to fcc Yb, ferromagnetic fcc Co (lower in r²SCAN than its usual form) and diamond Si.", "Our list of phases has no other structure of this formula, so none was compared.", "r²SCAN binds trivalent Yb too weakly, by about 0.6 eV for each Yb atom beyond its usual error, and divalent YbCl₂ by 0.4, in our tests against measurement. It also puts Yb's filled 4f levels too high, which narrows the gap of a compound of divalent Yb or closes it. r²SCAN puts the magnetic metals Cr, Fe and Co too low in energy beside many of their compounds, so one that has been made can seem unstable, most of all where that element is among its competing phases. In our tests, the formation energies of CoSb, Co₂P, Zr₂Co, HfCo₂, FeGe, FeSi and Cr₃Si lay about 0.1 to 0.2 eV per atom above measured ones, but those of Pt's alloys with Cr or Fe (CrPt₃, FePt, FePt₃ and Fe₃Pt) lay about as far below."], "caution": "Some of these results are doubtful; see the notes after them.", "values": {"formation_energy_eV_per_atom": -0.675, "energy_above_hull_meV_per_atom": 0, "cohesive_energy_eV_per_atom": 4.84, "band_gap_eV": 0.0, "states_at_fermi_level_per_eV_per_atom": 0.81, "unenhanced_sommerfeld_coefficient_mJ_per_K2_per_mol_of_atoms": 1.9, "density_g_per_cm3": 8.08, "volume_Å3_per_atom": 14.26, "magnetic_order": "ferromagnetic", "kind_of_order_is_decided_in_this_method": false, "net_moment_μB_per_formula_unit": 0.33, "formation_energy_with_spin_orbit_eV_per_atom": -0.691, "band_gap_with_spin_orbit_eV": 0.0, "states_at_fermi_level_with_spin_orbit_per_eV_per_atom": 1.06, "dimensions_of_bonding": 3, "is_polar": false, "nearest_neighbours_Å": {"Co–Si": 2.25, "Yb–Si": 2.99}, "neighbours": {"Yb": "8 Si at 2.99 Å and 8 Co at 3.09 Å", "Co": "4 Si at 2.25 Å, 4 Co at 2.71 Å and 4 Yb at 3.09 Å", "Si": "4 Co at 2.25 Å, 1 Si at 2.51 Å and 4 Yb at 2.99 Å"}, "shortest_distances_of_other_pairs_Å": {"Yb–Yb": 3.83}, "lowest_mixture_of_other_formulas": [{"formula": "YbCo3Si2", "space_group": "Imma", "share_of_atoms": 0.6, "formation_energy_eV_per_atom": -0.508, "structure_is_by_analogy": true}, {"formula": "YbCoSi2", "space_group": "P2_1/m", "share_of_atoms": 0.4, "formation_energy_eV_per_atom": -0.671, "structure_is_by_analogy": true}], "energy_above_that_mixture_meV_per_atom": -102}, "measured": ["The measured magnetic order of its Yb atoms is antiferromagnetic, k = (1/4, 1/4, 1), at 0.27 K, by neutron diffraction, on a single crystal (Mufti et al., arXiv:1607.01093, 2016).", "The measured ordered moment of its Yb atoms is 1.42 μB, at 0.43 K, by neutron diffraction, on a powder (Mufti et al., arXiv:1607.01093, 2016). In Yb the orbital moment adds to the spin and is the larger, so the measured moment can't be compared with a calculated spin, and any nearness of the two is chance.", "The measured Néel temperature of its Yb atoms is 1.75 K, by magnetisation measurements, on a single crystal (Pedrero et al., arXiv:1111.2929, 2011).", "The measured direction of the moments of its Yb atoms is along [110], at 0.43 K, by neutron diffraction, on a powder (Mufti et al., arXiv:1607.01093, 2016).", "The measured effective moment of the f ion is 4.7 μB, at high temperatures, by a Curie–Weiss fit to susceptibility, on a single crystal (Pedrero et al., arXiv:0910.5898, 2009).", "The measured effective moment of the f ion is 4.6 μB, in the basal plane, fitted from 200 to 300 K, from a Curie–Weiss fit, on a single crystal (Klingner et al., arXiv:1104.1285, 2011).", "A real order can be non-collinear, or repeat over a longer distance than any of the few arrangements that are calculated.", "An ordered moment that is measured by neutrons includes the orbital part, and in an antiferromagnet is lowered by zero-point fluctuations of the spins, while a calculated one is the spin within a sphere.", "Measured: saturation moment per atom 0.28 μB (in a saturating field, along a, 0.05 K, Faraday magnetometry)."], "structure": {"cell": {"a": 3.832, "c": 9.708}, "sites": [["Yb", "2a", 0, 0, 0], ["Co", "4d", 0, 0.5, 0.25], ["Si", "4e", 0, 0, 0.3707]], "relaxed_in": "r²SCAN", "before_relaxation": {"source": "a calculated one from the Materials Project", "space_group": "I4/mmm", "cell": {"a": 3.889, "c": 9.803}, "sites": [["Yb", "2a", 0, 0, 0], ["Co", "4d", 0, 0.5, 0.25], ["Si", "4e", 0, 0, 0.3691]]}}, "notes_on_the_results": {"notes": ["The values with spin–orbit coupling rest on a further run, with no atom moved and the spins started along c. All the others leave it out. In our tests on six compounds, our DFT code and VASP differed by 0.01 eV per atom on average in the coupling's effect on the formation energy. The coupling's change in the states at the Fermi level is so large that it may come from a sharp peak in the density of states, and is then unreliable.", "The relaxed crystal is itself among the listed phases, one from the Materials Project, and the Materials Project or the COD lists a sample in its space group.", "The magnetic order is undecided, since the lowest states are too close to rank with confidence. DFT often gives a metal weak moments that the real one lacks, so this one's may not be real.", "Spin–orbit coupling takes its largest spin moment from 0.36 to 0.23 μB."]}, "run_times": {"relaxation_and_ground_state": ["Our DFT code, r²SCAN single point, 8 runs: from 7 s (5 atoms, 600 k-points, light settings) to 2.8 min (10 atoms, 300 k-points, spin-polarised, light settings) on 4 vCPUs (AMD EPYC), summing to 8.1 min.", "Our DFT code, r²SCAN single point, 2 runs (10 atoms, spin-polarised): 63 s (800 k-points) and 85 s (300 k-points, light settings) on 16 vCPUs (AMD EPYC).", "Our DFT code, r²SCAN relaxation (5 atoms, 512 k-points, spin-polarised, 6 steps): 2.6 min on 4 vCPUs (AMD EPYC).", "Our DFT code, r²SCAN single point with band energies (5 atoms, 1,600 k-points, bands at 284 k-points, spin-polarised): 34 s on 16 vCPUs (AMD EPYC).", "Our DFT code, r²SCAN single point with density of states (5 atoms, 243 k-points, 1,944-point k-mesh for the density of states, spin-polarised): 34 s on 4 vCPUs (AMD EPYC).", "Our DFT code, r²SCAN+SOC single point with density of states (5 atoms, 243 k-points, 1,944-point k-mesh for the density of states): 57 s on 16 vCPUs (AMD EPYC).", "Together these used 1.8 vCPU-hours."]}}